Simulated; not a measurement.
{"formula": "ScHf4Al", "space_group": "C2/m", "property": "Bader charges", "method": {"name": "r²SCAN, with Bader's analysis of the density", "program": "our DFT code", "known_error": "In our tests on over 100 crystals, our DFT code's and VASP's mean charges of an element differed by 0.01 e in the median, and by about 0.3 e at most, in perchlorates, where our DFT code's match a calculation with all the electrons."}, "notes": ["A Bader charge is not an oxidation state: in a salt it's usually smaller, and in an alloy it also counts how the atoms share the space.", "Our own script averages the atoms' charges, and gives any maximum of the density on a bond between two like atoms of a non-metal or metalloid to those atoms.", "Electrons between the atoms, as in an electride, count as an atom's unless the density has a maximum there.", "The values leave out spin–orbit coupling."], "structure": {"cell": {"a": 5.35, "b": 9.416, "c": 5.341, "beta": 108.68}, "sites": [["Sc", "2a", 0, 0, 0], ["Hf", "4g", 0, 0.3397, 0], ["Hf", "4h", 0, 0.1705, 0.5], ["Al", "2d", 0, 0.5, 0.5]], "relaxed_in": "r²SCAN", "starting_structure": "a calculated one from the Alexandria database"}, "values": {"mean_charges_e": {"Sc": 1.2, "Hf": -0.07, "Al": -0.93}, "mean_basin_volumes_Å3": {"Sc": 12.7, "Hf": 23.0, "Al": 22.8}}, "ground_state": {"method": "r²SCAN", "program": "our DFT code", "energy_above_hull_meV_per_atom": 98, "magnetic_order": "none"}, "run_times": {"this_property": ["Our DFT code, r²SCAN single point with Bader charges (6 atoms, 9×9×9 k-mesh): 73 s on 4 vCPUs (Intel Xeon)."]}}